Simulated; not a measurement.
{"formula": "Pt2AgZn", "space_group": "R-3m", "property": "optical response and colour of a metal", "method": {"name": "r²SCAN", "program": "dft", "known_error": "In our tests on 21 metals, its reflectance near 633 nm missed the measured one by 4 percentage points in the median, but by 19 to 28 in copper, TiN and AuAl₂, and in an earlier test by 38 in VN."}, "notes": ["The spectrum is that of independent particles, without local fields or spin–orbit coupling. The free electrons' damping isn't calculated, but taken as 0.1 eV. The transitions between bands are smeared by 0.1 eV, and their lifetimes, which would smooth peaks and dips, are left out.", "A reflectance is a flat surface's at normal incidence, and the colour is that of its mirror reflection in daylight. They and ε are means over polarisations. The film is free-standing and has that mean ε, and the sunlight is AM1.5G. The sphere is far smaller than the wavelength, and a value for a range is a mean over photon energy.", "r²SCAN puts the filled d bands of Ag too high, so any transitions from them begin too low, in a true metal by some tenths of an eV.", "The lowest plasmon is taken as the first energy at which ε₁ rises through zero with an ε₂ under 2, or under 5 if that zero is sharp."], "values": {"unscreened_plasma_energy_of_free_electrons_eV": 7.31, "least_unscreened_plasma_energy_over_polarisations_eV": 7.02, "polarisation_of_plasmon_and_onset": "none, as they are those of the mean ε", "lowest_plasmon_eV": null, "interband_onset_eV": null, "reflectance_percent": {"450 nm": 46, "550 nm": 56, "633 nm": 61, "650 nm": 62}, "permittivity_at_633_nm": {"ε1": -7.1, "ε2": 13}, "interband_ε2": {"0.5 eV": 31, "0.75 eV": 22, "1 eV": 16, "1.25 eV": 12, "1.5 eV": 12, "2 eV": 12, "3 eV": 10, "5 eV": 6.6}, "plasmonic_quality_−ε1/ε2_at_633_nm": 0.54, "colour_CIELAB": {"L*": 80, "a*": 1, "b*": 10, "C*": 10}, "sunlight_absorbed_by_an_opaque_piece_percent": 32, "daylight_through_a_10_nm_film_percent": 34, "width_of_hyperbolic_range_eV": 0.0, "absorption_of_a_small_sphere_in_water_um2_per_um3": {"400 to 700 nm": 23, "700 to 1350 nm": 5.0}, "mean_interband_ε2_from_800_to_2500_nm": 17}, "structure": {"cell": {"a": 2.824, "c": 26.533}, "sites": [["Pt", "6c", 0, 0, 0.2431], ["Ag", "3a", 0, 0, 0], ["Zn", "3b", 0, 0, 0.5]], "relaxed_in": "r²SCAN", "starting_structure": "a calculated one from the Alexandria database"}, "ground_state": {"method": "r²SCAN", "program": "dft", "energy_above_hull_meV_per_atom": 57, "magnetic_order": "none"}, "notes_on_the_results": {"notes": ["The free electrons' plasma energy is 7.31 eV (7.5 across c and 7.0 along c). The mean ε₁ first rises through zero at 5.64 eV, but with an ε₂ of 6.0 that is too damped to count as a plasmon. The mean ε has no plasmon up to 24 eV.", "The mean ε₂ of the transitions between bands is already over 1 at 0.3 eV, the lowest energy that is looked at, so no onset is given.", "At 633 nm, depending on the polarisation, it reflects 63% across c and 58% along c, a contrast of 5 points.", "The absorption of a small sphere of it in water has no strong, clear peak between 0.5 and 5 eV, but rises to 65 μm² per μm³ by 5 eV. The sphere's plasmon needs ε₁ near −3.5 and a small ε₂.", "From 3.94 eV to 6.20 eV, ε₁ is negative for one polarisation and positive for another, and that is the widest of several such stretches. But to count as hyperbolic it has to be larger in size than ε₂ in both, and no such range is 0.05 eV wide. Within that stretch it comes nearest at 5.92 eV, where ε is 0.80 + 6.8i across c and −0.60 + 4.5i along c."]}, "run_times": {"this_property": ["r²SCAN single point with independent-particle optics (4 atoms, 1,024 k-points, 66 bands, k·p interpolation between the k-points): 39 s on 4 vCPUs (AMD EPYC)."]}}